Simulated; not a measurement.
{"fragment": "SiOC(CH3)(CHC(CH3)(O))", "formula": "SiC5H7O2", "face": "CsCl-type RuSi(110)", "about": "Part of a network of reactions for the thermal atomic layer deposition of RuSi on itself. The slab was cut from the crystal at rev-vdW-DF2's lattice (a = 2.931 Å), and is 6.3 Å thick, with its lowest 50% of atoms held and Ru and Si outermost. In rev-vdW-DF2 it had the lowest surface energy of 8 endings of 5 low-index faces that aren't polar, each in its smallest cell, at chemical potentials midway between those of the film's equilibria with its two neighbouring solids. In rev-vdW-DF2's tests of this slab with Cl, CO and an adatom, a finer k-mesh than the energies' moved an energy of adsorption by up to 0.03 eV (1.5%), a wider cell (where the site was the same) by 0.02 eV (1.1%), and more held layers by 0.04 eV (2.2%), where the percentages are of those energies' mean size. The film is taken to be this form of the crystal, though it may grow in another, or be amorphous.", "method": "Plane-wave PAW DFT. rev-vdW-DF2 made the structures and vibrations, from starts that learned potentials proposed, and r²SCAN+rVV10, optB88-vdW and RPBE are single points on those structures. optB88-vdW is close kin to rev-vdW-DF2, so their agreement shows little, and RPBE has no dispersion, so it binds large fragments too weakly. A star marks what is adsorbed. Each fragment is alone in its cell on a clean face, where a film that grows is crowded and rough. Energies are electronic, with no zero-point energy unless they say so. The slab is Ru32Si32, with its lowest 32 atoms held, in a cell of 0.97 nm² by 25 Å, with a dipole correction. Its k-mesh is 2×2 shifted for structures and 3×3 for energies, which are extrapolated from a Gaussian smearing of 0.2 eV. Each energy had a search for lower electronic states. rev-vdW-DF2's also tested for a magnet, and the other methods have spin only where it found one. Free molecules and solids were relaxed in rev-vdW-DF2 too, in cells and meshes of their own, and each method has one cutoff for them and the slab. Atoms count as bonded within 1.22 times the sum of their covalent radii plus 0.1 Å, and hollows of different stacking aren't told apart. Wavenumbers are with the slab held still, so by the reduced mass the stretch of a bond to one of its atoms is too low, by up to about half where that atom is much the lighter.", "search": "The learned potential PET-MAD relaxed 112 starts, which were made by docking it at random sites. It then tried 96 changes to the lowest. Another learned potential relaxed 144 more starts. DFT relaxed 5 of the proposed structures.", "known_errors": ["Against 9 binding energies of H, O and small molecules on Ru, Rh and Ir, derived from measurements, the mean absolute error was 0.33 eV (29% of the mean size) in rev-vdW-DF2, 0.49 (43%) in r²SCAN+rVV10, 0.33 (29%) in optB88-vdW and 0.29 (25%) in RPBE. In rev-vdW-DF2, all of them were too strong. RPBE's error is mostly that of NH₃ and two alkanes, which it binds too weakly or not at all. In rev-vdW-DF2, 7 differences between them of over 0.2 eV (0.61 on average) were 25% off, and 100% had the right sign. So rev-vdW-DF2 missed our pass mark (0.2 eV and 25%, with differences under 50% off and 85% right in sign). Trends between faces are barely tested. No measured case had a halogen, a precursor or a large ligand, or was on Mo or a compound.", "A random 75 early fragments were searched again, about three times as hard and from another seed. In rev-vdW-DF2 that found a state over 0.1 eV lower (3% of a mean formation energy) in 6 of them, by at most 0.8 eV. The larger ones among them had had about 50 to 65 starts on PET-MAD, where later ones have 112."], "first_starts_that_became_something_else_on_PET-MAD": {"cyclo[C(CH3)(CHC(CH3)(O))OSi]*": 23, "cyclo[C(CH3)CHC(CH3)OSiO]*": 10, "acac* + Si*": 3, "[CH3][C]([O])[CH]1[Si]2[O][C]12[CH3]*": 1, "others": 1}, "formation_energy_eV": {"reaction": "5 CH4(g) + 2 H2O(g) + SiH4(g) → SiOC(CH3)(CHC(CH3)(O))* + 10.5 H2(g)", "rev-vdW-DF2": 4.02, "r²SCAN+rVV10": 4.63, "optB88-vdW": 3.95, "RPBE": 6.15, "range": "2.20 eV, 47% of their mean size (0.68 eV without RPBE)", "signs": "agree"}, "in_rev-vdW-DF2": {"bonded": "O to 1 Ru; Si to 2 Ru and 1 Si", "bonds_to_the_slab_Å": {"O6–Ru(s)": [2.23], "Si15–Ru(s)": [2.3, 2.32], "Si15–Si(s)": [2.6]}, "own_bonds_Å": {"C1–C5": 1.5, "C5–O6": 1.26, "C5–C7": 1.45, "C7–C9": 1.37, "C9–C10": 1.49, "C9–O14": 1.35, "O14–Si15": 1.68}, "bader_charge_e": 0.28, "bader_charges_e": {"C1": -0.02, "C5": 0.85, "O6": -1.12, "C7": -0.02, "C9": 0.58, "C10": 0.03, "O14": -1.37, "Si15": 1.15}, "work_function_eV": {"clean": 5.14, "with_it": 3.63}, "d_band_centre_of_the_bonded_atoms_when_clean_eV": -1.33, "largest_move_of_a_slab_atom_Å": 0.2, "wavenumbers_cm-1": "37 49 60 90 117 136 148 168 193 208 217 251 286 353 401 483 513 608 619 677 804 908 934 986 1002 1016 1019 1167 1207 1322 1348 1356 1385 1416 1418 1432 1489 1587 2804 2934 2971 2989 3040 3053 3099", "poses_and_their_eV_above_it_on_the_structures_mesh": [["C to 1 Ru and 1 Si; O to 1 Si; C to 1 Ru; Si to 2 Ru and 1 Si", -0.03], ["O to 1 Ru; Si to 2 Ru and 1 Si", 0.0], ["O to 1 Ru; C to 1 Ru; Si to 2 Ru and 1 Si", 0.09], ["O to 1 Ru; C to 1 Ru (×2); Si to 2 Ru and 1 Si", 0.1], ["O to 1 Ru; Si to 2 Ru and 1 Si", 0.16]], "structure_Å": "C1 0.00 0.00 3.23; H2 -1.03 0.28 2.95; H3 0.24 0.36 4.24; H4 0.67 0.51 2.50; C5 0.18 -1.48 3.08; O6 -0.28 -2.08 2.08; C7 0.94 -2.17 4.09; H8 1.28 -1.56 4.93; C9 1.34 -3.48 4.13; C10 2.22 -4.02 5.21; H11 3.17 -4.36 4.76; H12 2.44 -3.28 5.98; H13 1.75 -4.91 5.67; O14 0.99 -4.41 3.22; Si15 1.55 -4.87 1.70; Ru(s) -0.74 -1.51 -0.03; Si(s) 0.02 -3.91 -0.16; Ru(s) 2.67 -3.91 -0.06; Ru(s) 1.02 -6.32 -0.03"}, "run_times": ["a search for a fragment's poses with the learned potential PET-MAD (79 atoms): 415 s on 16 vCPUs (AMD EPYC).", "relaxations with a learned potential, and not DFT (79 atoms): 25 s on one shared H100.", "rev-vdW-DF2 relaxation of a slab, 6 runs (64 to 79 atoms): 22 to 446 s each on 16 vCPUs (AMD EPYC, Intel Xeon).", "rev-vdW-DF2 single point on a slab, with a search for lower electronic states, 4 runs (64 to 79 atoms): 13 to 875 s each on 16 vCPUs (AMD EPYC, Intel Xeon).", "r²SCAN+rVV10 single point on a slab, with a search for lower electronic states, 2 runs (64 to 79 atoms): 79 to 102 s each on 16 vCPUs (AMD EPYC).", "optB88-vdW single point on a slab, with a search for lower electronic states, 2 runs (64 to 79 atoms): 22 to 47 s each on 16 vCPUs (AMD EPYC, Intel Xeon).", "RPBE single point on a slab, with a search for lower electronic states, 2 runs (64 to 79 atoms): 19 to 168 s each on 16 vCPUs (AMD EPYC, Intel Xeon).", "rev-vdW-DF2 force constants of an adsorbate by finite differences in the DFT code, 3 runs (79 atoms): 278 to 930 s each on 16 vCPUs (AMD EPYC, Intel Xeon)."]}